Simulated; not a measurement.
{"formula": "Eu3Ir4Ge4", "space_group": "I-43m", "property": "magnetic moments under pressure", "method": {"name": "r²SCAN, from cells of slightly less and more volume with the shape and atoms relaxed, at 0 K", "program": "dft", "known_error": "In our tests of r²SCAN on three strongly magnetic metals, the net moment's fall with pressure was within 12% of the measured one in two of them, but three times too small in YFe₂, and in 29 crystals whose d ln m/d ln V was 1 or more, another meta-GGA found no magnetic order in half, and typically differed by a factor of two in the rest."}, "notes": ["The values leave out spin–orbit coupling.", "The remaining notes are on the crystal's structure and ground state.", "r²SCAN puts Eu's filled 4f levels too high, which narrows the gap of a compound of divalent Eu or closes it, and its volume can be 5% too small.", "r²SCAN can choose the wrong magnetic order in a metal."], "caution": "The crystal's structure or ground state is in some doubt; see the notes after the results.", "structure": {"cell": {"a": 7.649}, "sites": [["Eu", "6b", 0, 0.5, 0.5], ["Ir", "8c", 0.1324, 0.1324, 0.1324], ["Ge", "8c", 0.3117, 0.3117, 0.3117]], "relaxed_in": "r²SCAN", "starting_structure": "a calculated one from the Materials Project"}, "values": {"log_moment_slope_with_log_volume": 0.04, "hydrostatic_bulk_modulus_GPa": 131}, "ground_state": {"method": "r²SCAN", "program": "dft", "energy_above_hull_meV_per_atom": 7, "magnetic_order": "antiferromagnetic", "kind_of_order_is_decided_in_this_method": false}, "notes_on_the_results": {"notes": ["With 2% less and more volume (steps of 0.02 in ln V), and the shape and atoms relaxed, in the same magnetic order, the pressure changes by +2.75 and −2.50 GPa, which is a bulk modulus of 131 GPa.", "The integral of the spin density's size, which is 1.92 μB per atom, changes by −0.09% when squeezed and by +0.09% when stretched, so d ln m/d ln V is 0.04.", "The remaining notes are on the crystal's structure and ground state.", "The magnetic order is undecided, since the lowest states are too close to rank with confidence.", "Spin–orbit coupling takes the ground state's density of states at the Fermi level from 0.76 to 1.02 per eV per atom. So large a change may come from a sharp peak, and is then unreliable."]}, "run_times": {"this_property": ["r²SCAN relaxation in a fixed cell, 5 runs (22 atoms, 256 k-points, spin-polarised): from 1.9 min (2 steps) to 3.9 min (4 steps) on 16 vCPUs (AMD EPYC), summing to 14 min."]}}